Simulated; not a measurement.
{"formula": "Ca2NiIn2", "space_group": "C2/m", "property": "relaxed structure and formation energy", "method": {"name": "r²SCAN", "program": "dft", "known_error": "On alloys and other crystals with few anions or none in our tests, it missed measured formation enthalpies by 0.05 eV per atom and volumes by 1.5% on average. Its competing phases and elements may have used any of our builds. Put on one zero, their energies agreed within 0.13 meV per atom in nine of ten, but about one magnetic run in fifty ended in another state."}, "notes": ["A learned potential took the relaxation's first steps, and DFT finished it. No distortion of lower symmetry was looked for, except any that an order of spins or orbitals brings, so the crystal may be unstable against one.", "The hull is built from a list of measured and predicted phases of these elements, in the same method. Most of those were relaxed by a learned potential and then loosely by DFT, which in a few left the potential's cell as it was.", "In our tests the cohesive energies of 22 transition metals missed by 0.4 eV per atom on average, and a compound carries its elements' errors in proportion.", "The states at the Fermi level are averaged over about 0.1 eV.", "A label such as Ca1 counts that element's sites, in the structure's order.", "The formation energy is relative to fcc Ca, ferromagnetic fcc Ni and tetragonal In.", "Our list of phases has no other structure of this formula, so none was compared."], "structure": {"cell": {"a": 11.441, "b": 4.179, "c": 11.57, "beta": 114.79}, "sites": [["Ca", "4i", 0.007, 0, 0.1646], ["Ca", "4i", 0.1952, 0, 0.623], ["Ni", "4i", 0.305, 0, 0.1732], ["In", "4i", 0.3202, 0, 0.9423], ["In", "4i", 0.4783, 0, 0.6182]], "relaxed_in": "r²SCAN", "before_relaxation": {"source": "a calculated one from the Alexandria database", "space_group": "C2/m", "cell": {"a": 11.416, "b": 4.25, "c": 11.639, "beta": 114.51}, "sites": [["Ca", "4i", 0.0081, 0, 0.165], ["Ca", "4i", 0.1944, 0, 0.6248], ["Ni", "4i", 0.3052, 0, 0.1746], ["In", "4i", 0.3213, 0, 0.9436], ["In", "4i", 0.4763, 0, 0.6182]]}}, "values": {"formation_energy_eV_per_atom": -0.408, "energy_above_hull_meV_per_atom": 61, "cohesive_energy_eV_per_atom": 3.13, "band_gap_eV": 0.0, "states_at_fermi_level_per_eV_per_atom": 0.6, "unenhanced_sommerfeld_coefficient_mJ_per_K2_per_mol_of_atoms": 1.42, "density_g_per_cm3": 4.87, "volume_Å3_per_atom": 25.11, "magnetic_order": "none", "dimensions_of_bonding": 3, "is_polar": false, "nearest_neighbours_Å": {"Ni–In": 2.57, "Ca–Ni": 3.15}, "neighbours": {"Ca1": "3 Ni (2 at 3.15 and 1 at 3.37 Å), 7 In at 3.22 to 3.44 Å and 3 Ca (1 at 3.74 and 2 at 3.87 Å)", "Ca2": "2 Ni at 3.15 Å, 6 In at 3.23 to 3.38 Å and 2 Ca at 3.87 Å", "Ni": "4 In (2 at 2.57, 1 at 2.64 and 1 at 2.75 Å) and 5 Ca (4 at 3.15 and 1 at 3.37 Å)", "In1": "3 Ni (2 at 2.57 and 1 at 2.75 Å), 2 In at 3.24 Å and 6 Ca at 3.31 to 3.44 Å", "In2": "1 Ni at 2.64 Å, 1 In at 2.98 Å and 7 Ca at 3.22 to 3.38 Å"}, "lowest_mixture_of_other_formulas": [{"formula": "CaIn", "space_group": "I4/mmm", "share_of_atoms": 0.8, "formation_energy_eV_per_atom": -0.586, "structure_is_from": "the Materials Project"}, {"formula": "Ni", "share_of_atoms": 0.2}], "energy_above_that_mixture_meV_per_atom": 61}, "notes_on_the_results": {"notes": ["No lower state came from starting with parallel or opposed spins."]}, "run_times": {"relaxation_and_ground_state": ["The learned potential PET-OMat, first guess at the structure, which DFT may not use (10 atoms): 9 s on 4 vCPUs (AMD EPYC).", "r²SCAN single point, 5 runs (10 atoms): from 15 s (162 k-points, light settings) to 21 s (180 k-points, light settings) on 4 vCPUs (AMD EPYC), summing to 87 s.", "r²SCAN single point, 9 runs: from 10 s (10 atoms, 135 k-points, spin-polarised, light settings) to 25 s (20 atoms, 72 k-points, spin-polarised, light settings) on 16 vCPUs (AMD EPYC), summing to 2.2 min.", "r²SCAN relaxation (10 atoms, 180 k-points, 6 steps): 18 s on 16 vCPUs (AMD EPYC).", "r²SCAN single point with band energies (10 atoms, 200 k-points, bands at 264 k-points): 23 s on 16 vCPUs (AMD EPYC).", "Together these used 53 vCPU-minutes."]}}